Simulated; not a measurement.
{"formula": "Ca2AgSi3", "space_group": "Fmmm", "property": "relaxed structure and formation energy", "method": {"name": "r²SCAN", "program": "dft", "known_error": "On alloys and other crystals with few anions or none in our tests, it missed measured formation enthalpies by 0.05 eV per atom and volumes by 1.5% on average."}, "notes": ["A learned potential took the relaxation's first steps, and DFT finished it. No distortion of lower symmetry was looked for, except any that an order of spins or orbitals brings, so the crystal may be unstable against one.", "The hull is built from a list of measured and predicted phases of these elements, in the same method. Most of those were relaxed by a learned potential and then loosely by DFT, which in a few left the potential's cell as it was.", "In our tests the cohesive energies of 22 transition metals missed by 0.4 eV per atom on average, and a compound carries its elements' errors in proportion.", "The states at the Fermi level are averaged over about 0.1 eV.", "A label such as Ca1 counts that element's sites, in the structure's order.", "The formation energy is relative to fcc Ca, fcc Ag and diamond Si."], "values": {"formation_energy_eV_per_atom": -0.516, "energy_above_hull_meV_per_atom": 0, "cohesive_energy_eV_per_atom": 4.02, "band_gap_eV": 0.0, "states_at_fermi_level_per_eV_per_atom": 0.13, "unenhanced_sommerfeld_coefficient_mJ_per_K2_per_mol_of_atoms": 0.3, "density_g_per_cm3": 3.51, "volume_Å3_per_atom": 21.47, "magnetic_order": "none", "dimensions_of_bonding": 3, "is_polar": false, "nearest_neighbours_Å": {"Si–Si": 2.32, "Ag–Si": 2.45, "Ca–Si": 3.16, "Ca–Ag": 3.23}, "neighbours": {"Ca1": "4 Ag at 3.23 Å and 8 Si at 3.25 Å", "Ca2": "10 Si (2 at 3.16, 4 at 3.17 and 4 at 3.26 Å) and 2 Ag at 3.24 Å", "Ag": "3 Si (2 at 2.45 and 1 at 2.46 Å) and 6 Ca (4 at 3.23 and 2 at 3.24 Å)", "Si1": "2 Si at 2.33 Å, 1 Ag at 2.46 Å and 6 Ca (2 at 3.16 and 4 at 3.25 Å)", "Si2": "2 Si at 2.32 and 2.33 Å, 1 Ag at 2.45 Å and 6 Ca (2 at 3.17, 2 at 3.25 and 2 at 3.26 Å)"}, "lowest_mixture_of_other_formulas": [{"formula": "Ca3AgSi3", "space_group": "C2/m", "share_of_atoms": 0.389, "formation_energy_eV_per_atom": -0.544, "structure_is_by_analogy": true}, {"formula": "CaSi2", "space_group": "R-3m", "share_of_atoms": 0.333, "formation_energy_eV_per_atom": -0.431, "structure_is_from": "the Materials Project"}, {"formula": "CaAg2Si2", "space_group": "I4/mmm", "share_of_atoms": 0.278, "formation_energy_eV_per_atom": -0.3, "structure_is_by_analogy": true}], "energy_above_that_mixture_meV_per_atom": -78}, "measured": ["Measured at an unlisted temperature: a = 8.315 Å, b = 8.646 Å and c = 14.391 Å (Zeitschrift für anorganische und allgemeine Chemie, 1999; COD 1509769). The relaxed volume is 0.4% smaller. In the measured cell, the relaxed fractional coordinates put every atom within 0.02 Å of its measured place.", "Measured: volume 21.55 Å³/atom (diffraction)."], "structure": {"cell": {"a": 8.295, "b": 8.657, "c": 14.352}, "sites": [["Ca", "8f", 0.25, 0.25, 0.25], ["Ca", "8h", 0, 0.2473, 0], ["Ag", "8i", 0, 0, 0.3334], ["Si", "8i", 0, 0, 0.162], ["Si", "16n", 0.244, 0, 0.0809]], "relaxed_in": "r²SCAN", "before_relaxation": {"source": "a measured one from the Crystallography Open Database", "space_group": "Fmmm", "cell": {"a": 8.315, "b": 8.646, "c": 14.391}, "sites": [["Ca", "8f", 0.25, 0.25, 0.25], ["Ca", "8h", 0, 0.2489, 0], ["Ag", "8i", 0, 0, 0.3333], ["Si", "8i", 0, 0, 0.1618], ["Si", "16n", 0.244, 0, 0.0807]]}}, "notes_on_the_results": {"notes": ["Another structure of this formula, one built by analogy with a form of Ba₂AgSi₃, in space group Fddd, lies 2 meV per atom above the crystal, which counts as a tie, and has nearly the same volume.", "The relaxed crystal is itself among the listed phases, one from the Materials Project, and the Materials Project or the COD lists a sample in its space group.", "No moments survive from a start with parallel spins.", "Its electrons could fill whole bands, but these overlap the next by at least 1.25 eV."]}, "run_times": {"relaxation_and_ground_state": ["r²SCAN single point, 3 runs (12 atoms): from 13 s (36 k-points, spin-polarised) to 37 s (147 k-points, spin-polarised, light settings) on 4 vCPUs, summing to 63 s.", "r²SCAN single point (12 atoms, 360 k-points): 11 s on 16 vCPUs (AMD EPYC).", "r²SCAN relaxation (12 atoms, 147 k-points, 4 steps): 35 s on 16 vCPUs (Intel Xeon).", "r²SCAN single point with band energies (12 atoms, 192 k-points, bands at 160 k-points): 11 s on 16 vCPUs (AMD EPYC).", "Together these used 19 vCPU-minutes."]}}